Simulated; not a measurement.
{"material": "amorphous Fe₅₂P₂₅Co₂₃", "nominal_atomic_percent": {"Co": 23.0, "Fe": 52.0, "P": 25.0}, "how_its_cells_were_made": "The learned potential PET-OMat-S 1.0 cooled 4 melts of about 100 atoms (starting temperature 1500 to 1600 K) at 17 to 18 K/ps, with its pressure corrected to DFT's, to 45% of their starting temperature, and then to 300 K in a few ps. VASP, in r²SCAN at one k-point, with collinear spin from a ferromagnetic start, then relaxed each glass's atoms and volume at 0 K. So fast a quench leaves more disorder than a real glass has, and the composition may really crystallise or unmix.", "cell": "Number 3 of 4. One cell's values scatter about the glass's.", "atoms_in_the_cell": {"Co": 23, "Fe": 52, "P": 25}, "structure": {"method": "A learned potential's quench, relaxed in r²SCAN by VASP.", "cubic_cell_side_angstrom": 10.44, "positions_angstrom": {"Co": [[9.74, 2.19, 0.48], [6.92, 5.4, 0.81], [4.03, 1.6, 2.24], [1.02, 9.22, 10.42], [7.73, 4.41, 2.92], [3.92, 7.69, 5.0], [1.49, 1.05, 6.26], [6.97, 1.59, 9.64], [9.26, 6.37, 1.38], [9.95, 9.81, 6.56], [9.64, 4.09, 4.78], [8.83, 8.7, 2.94], [2.71, 0.64, 4.19], [3.66, 8.64, 7.67], [3.09, 2.73, 0.22], [5.74, 0.09, 0.87], [8.12, 0.47, 1.23], [4.59, 10.07, 5.71], [9.78, 3.39, 8.65], [4.93, 4.32, 9.84], [0.33, 10.38, 4.03], [0.91, 3.92, 0.11], [7.94, 3.59, 6.61]], "Fe": [[9.5, 1.74, 5.64], [2.99, 8.03, 10.09], [1.59, 7.06, 4.52], [0.72, 8.21, 2.32], [4.61, 9.72, 3.17], [6.48, 1.78, 2.93], [4.5, 2.16, 8.64], [2.76, 5.51, 0.06], [6.53, 1.49, 5.73], [1.91, 9.17, 5.99], [3.38, 7.46, 2.34], [10.32, 0.08, 1.66], [7.44, 2.97, 1.03], [9.13, 8.62, 0.35], [5.03, 4.0, 1.88], [9.2, 1.93, 3.05], [3.78, 6.26, 8.34], [1.4, 1.95, 2.18], [5.82, 7.51, 6.89], [7.41, 5.49, 5.09], [3.42, 5.35, 3.51], [3.53, 0.03, 9.81], [8.18, 7.85, 5.58], [5.59, 6.1, 3.0], [9.77, 6.03, 9.17], [7.48, 4.25, 9.02], [8.08, 0.83, 7.47], [5.49, 4.52, 7.07], [1.18, 3.43, 6.27], [1.42, 10.11, 8.29], [1.34, 4.97, 8.18], [7.63, 7.13, 9.72], [6.83, 8.15, 1.37], [5.39, 3.72, 4.43], [2.52, 10.09, 1.71], [9.54, 0.26, 9.41], [9.76, 6.32, 3.9], [3.1, 4.95, 5.96], [8.27, 0.07, 4.5], [5.67, 0.03, 8.01], [7.89, 8.78, 7.92], [7.8, 6.12, 7.42], [1.79, 2.3, 8.62], [10.16, 7.14, 6.79], [6.23, 8.18, 4.28], [10.23, 4.02, 2.34], [5.45, 8.43, 9.34], [4.93, 6.58, 0.56], [1.45, 7.4, 8.54], [1.38, 5.86, 2.18], [3.81, 2.42, 6.29], [2.94, 3.08, 4.06]], "P": [[0.82, 2.11, 4.32], [5.93, 6.04, 8.87], [5.22, 2.17, 0.41], [2.51, 3.91, 1.9], [6.46, 2.5, 7.75], [1.23, 4.93, 4.43], [2.47, 9.0, 3.77], [7.29, 9.87, 9.81], [7.76, 2.9, 4.53], [3.35, 3.98, 8.15], [1.43, 1.05, 0.08], [4.71, 1.43, 4.35], [9.72, 4.86, 6.93], [4.49, 8.86, 1.0], [10.32, 1.5, 7.67], [10.22, 8.42, 4.77], [0.79, 6.96, 0.3], [2.37, 6.98, 6.63], [7.73, 6.72, 2.95], [3.38, 0.48, 7.44], [5.12, 5.9, 5.24], [10.05, 8.58, 8.57], [9.08, 4.44, 0.22], [6.75, 9.65, 6.09], [6.86, 9.96, 2.8]]}}, "density": {"method": "The volume that VASP's r²SCAN gave after the learned potential's quench.", "known_error": "Against 31 measured amorphous metals it was 3% high on average, and its root-mean-square error in a change was 9%.", "g_per_cm3": 7.35}}